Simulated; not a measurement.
{"formula": "Sr5Zn4Al", "space_group": "P4/mmm", "property": "orbital make-up of the electronic states", "method": {"name": "r²SCAN, with Löwdin's projections of the states", "program": "our DFT code", "known_error": "In our tests on 61 crystals, our DFT code and VASP agreed within 0.05 eV on a centre and 1 point on a share nine times in ten, but another choice of orbitals often changes a share by 10 to 60% of itself, and typically moves a centre by 0.1 eV, or by 0.3 for an early metal's d and 0.7 for a metal's p."}, "notes": ["Our DFT code projects the states on free atoms' orbitals, made orthogonal by Löwdin's method, and our own script averages over energy, so counts and shares are approximate.", "A shell's centre is the mean energy of the middle 80% of its filled states, over all its element's atoms, and its marks are the means around their 10% and 90% points. Its count includes its share of the bonds, so a formally empty shell has one too.", "In our tests against measurement (in arXiv:1505.05245 and arXiv:2007.11150), r²SCAN put the d states of Zn and Cd 1.6 to 3.2 eV too high.", "Energies are from the Fermi level, and states are counted down to −17 eV. A shell may have gaps between its marks, so its centre is a mean and needn't be a level. Weight in a distant band can pull a mark far out, and the centre too.", "Densities of states are of both spins, and are converged to about 5%, except beside narrow peaks and in dips. Those at the Fermi level are averaged over about 0.1 eV, so beside a steep edge they take in its tail.", "The rest of the states lies in shells that aren't named, such as most elements' outer s, or in no orbital, as between the atoms. Most metals' empty p shells aren't projected on, so their neighbours' counts and shares take in part of that weight.", "The empty d shell of Sr is projected on for the shares, and not for the counts.", "The d shell of Sr is wide enough to take in part of the neighbours' states, so its weight at the Fermi level can be too high."], "structure": {"cell": {"a": 3.889, "c": 19.6}, "sites": [["Sr", "1a", 0, 0, 0], ["Sr", "2g", 0, 0, 0.1988], ["Sr", "2g", 0, 0, 0.3966], ["Zn", "2h", 0.5, 0.5, 0.0982], ["Zn", "2h", 0.5, 0.5, 0.2987], ["Al", "1d", 0.5, 0.5, 0.5]], "relaxed_in": "r²SCAN", "starting_structure": "a calculated one from the Alexandria database"}, "values": {"filled_shells": {"Zn 3d": {"electrons_per_atom": 10.0, "centre_eV": -7.2, "lower_mark_eV": -7.2, "upper_mark_eV": -7.1}, "Al 3p": {"electrons_per_atom": 2.8, "centre_eV": -1.07, "lower_mark_eV": -3.0, "upper_mark_eV": -0.3}}, "states_at_the_fermi_level_per_eV_per_atom": 0.65, "mean_states_per_eV_per_atom_in_ranges_from_the_fermi_level": {"−1.5 to 0 eV": 0.64, "−0.3 to 0 eV": 0.67, "0 to 0.3 eV": 0.65, "0 to 1.5 eV": 0.56}, "shares_at_the_fermi_level_percent": {"Sr 4d": 54, "Al 3p": 11, "the rest": 35}, "states_at_the_fermi_level_per_eV_per_atom_of_its_element": {"Sr 4d": 0.7, "Zn 3d": 0.004, "Al 3p": 0.72}}, "ground_state": {"method": "r²SCAN", "program": "our DFT code", "energy_above_hull_meV_per_atom": 61, "magnetic_order": "none"}, "notes_on_the_results": {"notes": ["Within 1.5 eV of the Fermi level the density of states, per eV and atom and averaged over about 0.1 eV, is highest (0.97) at −0.55 eV. It stays above half of that from −1.03 to +1.03 eV. Within 1.5 eV of the Fermi level it is lowest (0.28) at the lower end of that range."]}, "run_times": {"this_property": ["Our DFT code, r²SCAN single point with density of states, 2 runs (10 atoms, 243 k-points, 1,156-point k-mesh for the density of states): 19 to 21 s each on 16 vCPUs (AMD EPYC).", "Of these, the runs added for the analysis of the shells (methods run: r²SCAN) used 5.6 vCPU-minutes.", "Of these, the runs added for the analysis of the Fermi level (methods run: r²SCAN) used 5.1 vCPU-minutes.", "A calculation may also rest on runs that weren't added for it."]}}